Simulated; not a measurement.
{"formula": "BaYFe2O5", "space_group": "P4/mmm", "property": "electric field gradients and quadrupole couplings", "method": {"name": "r²SCAN+U (U = 2.5 eV on Fe)", "program": "dft", "known_error": "In our tests on 74 crystals, none a known magnet or with a U, 83 quadrupole couplings lay typically 10% from the measured ones, but small ones can be far off, and in four salts with nearly degenerate d orbitals Fe's Mössbauer splittings were mostly 1.6 to 3 times too large."}, "notes": ["The gradients are for atoms at rest. Vzz is the tensor's principal value of largest size. A coupling is the size of eQVzz/h, for the isotope's tabulated quadrupole moment Q (Stone, IAEA, INDC(NDS)-0833, 2021). A site's number counts its element's sites in the structure's order.", "The gradients are those of the magnetic state, whose order, uneven filling of the orbitals or slight distortion can give a site a gradient or an asymmetry that the structure's symmetry forbids. Where it makes a site's atoms differ, the largest is given. An NQR line leaves out the hyperfine field of that order, which would split it.", "The remaining notes are on the crystal's structure and ground state.", "A measured crystal that otherwise matches it is reported with a distortion to a lower symmetry, which the calculated one lacks.", "In our tests on oxides, the gap in r²SCAN with a U missed measured ones by 0.5 eV on average, and was about as often too wide as too narrow.", "r²SCAN+U can choose the wrong magnetic order, or give one to a crystal that really has none."], "caution": "The crystal's structure or ground state is in some doubt; see the notes after the results.", "values": {"sites": {"Ba": {"Vzz_1e21_V_per_m2": 9.82, "asymmetry": 0.0, "isotope": "137Ba", "quadrupole_coupling_size_MHz": 56.0, "highest_NQR_line_MHz": 28.0}, "Y": {"Vzz_1e21_V_per_m2": 0.9, "asymmetry": 0.0}, "Fe": {"Vzz_1e21_V_per_m2": -0.7, "asymmetry": 0.0}, "O1": {"Vzz_1e21_V_per_m2": 5.7, "asymmetry": 0.0, "Vzz_axis": "along c (towards a neighbouring Fe)", "isotope": "17O", "quadrupole_coupling_size_MHz": 3.53, "highest_NQR_line_MHz": 1.06}, "O2": {"Vzz_1e21_V_per_m2": 4.62, "asymmetry": 0.09, "Vzz_axis": "at right angles to c (towards a neighbouring Fe)", "isotope": "17O", "quadrupole_coupling_size_MHz": 2.86, "highest_NQR_line_MHz": 0.857}}}, "structure": {"cell": {"a": 3.931, "c": 7.463}, "sites": [["Ba", "1a", 0, 0, 0], ["Y", "1b", 0, 0, 0.5], ["Fe", "2h", 0.5, 0.5, 0.2726], ["O", "1c", 0.5, 0.5, 0], ["O", "4i", 0, 0.5, 0.312]], "relaxed_in": "r²SCAN+U (U = 2.5 eV on Fe)", "starting_structure": "a calculated one from the Materials Project"}, "ground_state": {"method": "r²SCAN+U", "program": "dft", "energy_above_hull_meV_per_atom": 36, "magnetic_order": "antiferromagnetic"}, "notes_on_the_results": {"notes": ["By Löwdin's projections, O1's p orbital along the axis of Vzz holds 1.66 electrons, and the two across it 1.73 each on average; O2's p orbital along the axis of Vzz holds 1.66 electrons, and the two across it 1.73 each on average. These counts move charge from anions to cations, so they compare only between sites with like neighbours, and to about 0.03 electron. In our tests an imbalance of under 0.2 electron followed the gradient poorly.", "The remaining notes are on the crystal's structure and ground state.", "Another structure of this formula, one from the Materials Project in space group Pmma, lies 17 meV per atom below the crystal.", "The lowest calculated mixture of competing phases rests on the fitted energy of Fe, with which that metal's compounds are usually off by 0.1 eV for each of its atoms, and seldom by over 0.3. Alloys and other metal-rich compounds of Fe are left out in r²SCAN+U, and one of them might lower the mixture."]}, "run_times": {"this_property": ["r²SCAN+U single point with electric field gradients (18 atoms, 200 k-points, spin-polarised): 19 s on 16 vCPUs (AMD EPYC).", "r²SCAN+U single point (18 atoms, 200 k-points, spin-polarised): 17 s on 16 vCPUs (AMD EPYC).", "Together these used 9.6 vCPU-minutes."]}}